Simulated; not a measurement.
{"formula": "C16H16CaO5S", "space_group": "Cmc2_1", "property": "refractive index and optical absorption", "method": {"name": "r²SCAN+rVV10 by independent particles, moved to HSE06's gap, without excitons, local fields, phonons or spin–orbit coupling", "program": "dft", "known_error": "In our tests on 54 crystals with direct gaps over 1.2 eV, it missed the refractive index measured below the gap by 3% on average, while Abbe numbers were about a quarter too high, and absorption near the edge was often only half the measured."}, "notes": ["Local fields would lower the index and the absorption most for light polarised perpendicular to its chains.", "Coordinates of k are in the reciprocal axes of the conventional cell.", "The remaining notes are on the crystal's structure and ground state.", "The gap in r²SCAN+rVV10 is typically 20 to 30% too narrow, by our tests."], "structure": {"cell": {"a": 24.606, "b": 9.43, "c": 6.84}, "sites": [["Ca", "4a", 0, 0.0609, 0.0113], ["H", "8b", 0.0519, 0.3948, 0.1508], ["H", "8b", 0.0518, 0.4733, 0.8431], ["H", "8b", 0.0924, 0.3693, 0.3632], ["H", "8b", 0.1322, 0.0269, 0.4807], ["H", "8b", 0.1431, 0.4119, 0.8071], ["H", "8b", 0.2087, 0.1048, 0.2698], ["H", "8b", 0.2173, 0.4956, 0.5893], ["H", "8b", 0.2515, 0.3387, 0.3249], ["C", "8b", 0.0546, 0.414, 0.3074], ["C", "8b", 0.0848, 0.1688, 0.7734], ["C", "8b", 0.1328, 0.215, 0.6554], ["C", "8b", 0.1517, 0.1282, 0.5047], ["C", "8b", 0.1574, 0.3462, 0.688], ["C", "8b", 0.1944, 0.1724, 0.387], ["C", "8b", 0.1993, 0.3918, 0.5671], ["C", "8b", 0.2181, 0.3046, 0.4173], ["O", "4a", 0, 0.1739, 0.3393], ["O", "8b", 0.0599, 0.0575, 0.7189], ["O", "8b", 0.0703, 0.2383, 0.9211], ["S", "4a", 0, 0.3225, 0.4248]], "relaxed_in": "r²SCAN+rVV10", "starting_structure": "a measured one from the Crystallography Open Database"}, "values": {"refractive_index_at_long_wavelengths": 1.7, "electronic_permittivity": 2.9, "refractive_index_at_589_nm": 1.74, "refractive_index_at_589_nm_by_polarisation": {"along a": 1.72, "along b": 1.77, "along c": 1.71}, "birefringence_at_long_wavelengths": 0.063, "birefringence_at_589_nm": 0.067, "abbe_number": 29, "onset_of_direct_absorption_at_1_per_μm_eV": 5.12, "onset_above_band_gap_eV": 0.15, "onset_of_direct_absorption_at_10_per_μm_eV": 5.42, "direct_absorption_at_589_nm_per_μm": 0, "efficiency_of_an_ideal_solar_cell_0.5_μm_thick_by_direct_absorption_percent": 0.0}, "ground_state": {"method": "r²SCAN+rVV10", "program": "dft", "energy_above_hull_meV_per_atom": 155, "magnetic_order": "none"}, "notes_on_the_results": {"notes": ["Every transition is moved up by 1.05 eV, which makes the least direct gap 5.01 eV, as in HSE06. The band gap in HSE06 is 4.96 eV, and without phonons nothing is absorbed between the two.", "The transition across r²SCAN+rVV10's least direct gap, at a point near k = (0, 0.42, 0), is forbidden or nearly so: its Kane energy 2|p|²/m is under 0.01 eV. The first transition at that point whose mean Kane energy is 1 eV or more lies 0.54 eV higher.", "The polarisations' onsets lie close together: their spread, from where one reaches 1 per μm to where all do, is 0.05 eV.", "Up to 12 eV, the mean ε₂, smoothed by 0.1 eV, has 5 peaks, of which the lowest in energy and the most prominent are 5.6 at 5.7 eV, 5.5 at 6.5 eV, 1.5 at 8.3 eV and 2.4 at 11.4 eV.", "The onsets share the error of HSE06's gap. In our tests on crystals other than halides to which it gave 4 to 6 eV, HSE06 missed 14 measured band gaps by 0.4 eV on average, nearly always too narrow, and 28 edges of absorption by as much, either way.", "The remaining notes are on the crystal's structure and ground state.", "Its volume ends 6% smaller than in the measured structure from which it began. The calculation leaves out thermal and zero-point expansion."]}, "run_times": {"this_property": ["HSE06 single point with band energies (78 atoms, 9 k-points, bands at 6 k-points): 62 s on 32 vCPUs (AMD EPYC).", "r²SCAN+rVV10 single point with independent-particle optics (78 atoms, 24 k-points, 12-point k-mesh for the optics, 326 bands, k·p interpolation between the k-points): 68 s on 16 vCPUs (AMD EPYC).", "r²SCAN+rVV10 single point with independent-particle optics (78 atoms, 24 k-points, 1 k-point for the optics, 128 empty bands): 55 s on 16 vCPUs (Intel Xeon).", "Together these used 66 vCPU-minutes."]}}